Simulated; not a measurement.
{"formula": "CaSeO4", "space_group": "I4_1/a", "property": "surface energy and band edges", "of": {"face": "(0 0 1)", "termination": "2 O, with CaSe at 0.89 Å beneath it as cut"}, "method": {"name": "r²SCAN on a slab, with HSE06 for the band edges that are marked so", "program": "dft", "known_error": "In our tests on ten faces, ionisation energies were on average 0.4 eV off in HSE06 and 0.8 in r²SCAN, and up to 1.1 and 1.7 too low (MgO), and seven faces' affinities 0.3 and 0.4 eV off on average, and up to 0.9 and 1.2; the surface energy is untested."}, "notes": ["The band edges are the crystal's own, and leave out the face's states in the gap.", "The cut breaks 15.7 Ca–O (2.50 Å) bonds per nm², for the two new faces together.", "The slab is bare and stoichiometric. A learned potential (PET-OMat) chose its cut and starting positions, from which r²SCAN relaxed it, with its middle held. A reconstruction may have been missed.", "The remaining notes are on the crystal's structure and ground state.", "The gap in r²SCAN is typically 20 to 30% too narrow, by our tests."], "values": {"surface_energy_J_per_m2": 0.5, "ionisation_energy_eV": 8.11, "electron_affinity_eV": 3.65, "ionisation_energy_hse06_eV": 9.0, "electron_affinity_hse06_eV": 3.22, "gap_at_face_eV": 4.29, "filled_surface_states_above_valence_top_eV": 0.17, "tensile_surface_stress_averaged_over_directions_N_per_m": 1.2, "outer_atoms_move_out_from_slab_middle_A": {"O": 0.03}}, "structure": {"origin_choice": 2, "cell": {"a": 5.055, "c": 11.631}, "sites": [["Ca", "4a", 0, 0.25, 0.125], ["Se", "4b", 0, 0.25, 0.625], ["O", "16f", 0.1319, 0.009, 0.7014]], "relaxed_in": "r²SCAN", "starting_structure": "a calculated one from the Materials Project", "slab": {"atoms": 36, "thickness_A": 17.4, "surface_cell": {"a": 5.05, "b": 5.05, "gamma": 90.0}}}, "ground_state": {"method": "r²SCAN", "program": "dft", "energy_above_hull_meV_per_atom": 0, "magnetic_order": "none"}, "run_times": {"this_property": ["The learned potential PET-OMat, first guess at the structure, which DFT may not use (12 atoms): 9 s on 4 vCPUs (Intel Xeon).", "The learned potential PET-OMat, screening and relaxations of candidate slabs, 3 runs (at most 128 atoms): from 2.0 min (1 face) to 13 min (13 faces) on 16 vCPUs (AMD EPYC), summing to 18 min.", "r²SCAN relaxation in a fixed cell, 6 runs (cell with vacuum): from 13 s (36 atoms, 16 k-points, 2 steps) to 33 s (72 atoms, 9 k-points, 6 steps) on 16 vCPUs (AMD EPYC), summing to 2.1 min.", "r²SCAN single point, 7 runs: from 9 s (12 atoms, 72 k-points) to 31 s (36 atoms, 16 k-points, cell with vacuum) on 4 vCPUs (AMD EPYC), summing to 2.0 min.", "r²SCAN single point, 5 runs (cell with vacuum): from 11 s (36 atoms, 12 k-points) to 22 s (60 atoms, 12 k-points) on 16 vCPUs (AMD EPYC), summing to 78 s.", "r²SCAN single point with band energies, 3 runs (cell with vacuum): from 30 s (36 atoms, 16 k-points, bands at 38 k-points) to 52 s (60 atoms, 12 k-points, bands at 29 k-points) on 16 vCPUs (AMD EPYC), summing to 2.1 min.", "r²SCAN single point with band energies, 2 runs (12 atoms, bands at 1 k-point): 6 s (32 k-points) and 7 s (4×4×4 k-mesh) on 4 vCPUs (AMD EPYC).", "HSE06 single point with band energies (12 atoms, 32 k-points, bands at 1 k-point): 8 s on 16 vCPUs (AMD EPYC).", "HSE06 single point, 3 runs (cell with vacuum): from 19 s (24 atoms, 9 k-points) to 46 s (48 atoms, 4 k-points) on 16 vCPUs (AMD EPYC), summing to 95 s.", "Together these used 6.8 vCPU-hours.", "These runs were for 3 cuts of its faces together."]}}